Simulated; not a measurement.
{"formula": "ZrH2Cl3", "space_group": "P6_3/mmc", "property": "orbital make-up of the electronic states", "method": {"name": "r²SCAN+rVV10, with Löwdin's projections of the states", "program": "our DFT code", "known_error": "In our tests on 61 crystals, our DFT code and VASP agreed within 0.05 eV on a centre and 1 point on a share nine times in ten, but another choice of orbitals often changes a share by 10 to 60% of itself, and typically moves a centre by 0.1 eV, or by 0.3 for an early metal's d and 0.7 for a metal's p."}, "notes": ["Our DFT code projects the states on free atoms' orbitals, made orthogonal by Löwdin's method, and our own script averages over energy, so counts and shares are approximate.", "A shell's centre is the mean energy of the middle 80% of its filled states, over all its element's atoms, and its marks are the means around their 10% and 90% points. Its count includes its share of the bonds, so a formally empty shell has one too.", "Energies are from the Fermi level, and states are counted down to −12 eV, or −17 for Zr 4d and Cl 3p. A shell may have gaps between its marks, so its centre is a mean and needn't be a level. Weight in a distant band can pull a mark far out, and the centre too.", "Densities of states are of both spins, and are converged to about 5%, except beside narrow peaks and in dips. Those at the Fermi level are averaged over about 0.1 eV, so beside a steep edge they take in its tail.", "The rest of the states lies in shells that aren't named, such as most elements' outer s, or in no orbital, as between the atoms. Most metals' empty p shells aren't projected on, so their neighbours' counts and shares take in part of that weight.", "The remaining notes are on the crystal's structure and ground state.", "Without a U, r²SCAN+rVV10 can turn an insulating oxide or halide with moments into a metal.", "r²SCAN+rVV10 can give a metal moments that are too large, or that the real one lacks, and can choose the wrong order."], "values": {"filled_shells": {"Zr 4d": {"electrons_per_atom": 2.4, "centre_eV": -4.84, "lower_mark_eV": -7.0, "upper_mark_eV": -0.9}, "H 1s": {"electrons_per_atom": 1.0, "centre_eV": -7.1, "lower_mark_eV": -7.4, "upper_mark_eV": -6.2}, "Cl 3p": {"electrons_per_atom": 5.3, "centre_eV": -5.74, "lower_mark_eV": -6.9, "upper_mark_eV": -4.7}}, "states_at_the_fermi_level_per_eV_per_atom": 0.069, "mean_states_per_eV_per_atom_in_ranges_from_the_fermi_level": {"−1.5 to 0 eV": 0.057, "−0.3 to 0 eV": 0.039, "0 to 0.3 eV": 0.51, "0 to 1.5 eV": 0.49}, "shares_at_the_fermi_level_percent": {"Zr 4d": 78, "Cl 3p": 18, "the rest": 5}, "states_at_the_fermi_level_per_eV_per_atom_of_its_element": {"Zr 4d": 0.32, "H 1s": 0.0, "Cl 3p": 0.024}}, "structure": {"cell": {"a": 7.159, "c": 6.007}, "sites": [["Zr", "2a", 0, 0, 0], ["H", "4f", "1/3", "2/3", 0.188], ["Cl", "6h", 0.8344, 0.6688, 0.25]], "relaxed_in": "r²SCAN+rVV10", "starting_structure": "a calculated one from the Alexandria database"}, "ground_state": {"method": "r²SCAN+rVV10", "program": "our DFT code", "energy_above_hull_meV_per_atom": 39, "magnetic_order": "ferromagnetic", "kind_of_order_is_decided_in_this_method": false}, "notes_on_the_results": {"notes": ["Within 1.5 eV of the Fermi level the density of states, per eV and atom and averaged over about 0.1 eV, is highest (1.22) at +0.40 eV. It stays above half of that from +0.18 to +0.88 eV. Within 1.5 eV of the Fermi level it is lowest (0.035) at −0.05 eV."]}, "run_times": {"this_property": ["Our DFT code, r²SCAN+rVV10 single point with density of states (12 atoms, 6×6×6 k-mesh, 11×11×11 k-mesh for the density of states, spin-polarised): 27 s on 16 vCPUs (Intel Xeon)."]}}